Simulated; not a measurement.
{"formula": "CaLa2SnO6", "space_group": "R-3", "property": "relaxed structure and formation energy", "method": {"name": "r²SCAN", "program": "dft", "known_error": "On oxides and halides in our tests, it missed measured formation enthalpies by 0.07 eV per atom and volumes by 1% on average. Its competing phases and elements may have used any of our builds. Put on one zero, their energies agreed within 0.13 meV per atom in nine of ten, but about one magnetic run in fifty ended in another state."}, "notes": ["A learned potential took the relaxation's first steps, and DFT finished it. No distortion of lower symmetry was looked for, except any that an order of spins or orbitals brings, so the crystal may be unstable against one.", "The values with spin–orbit coupling rest on a further run, with no atom moved. All the others leave it out.", "The hull is built from a list of measured and predicted phases of these elements, in the same method. Most of those were relaxed by a learned potential and then loosely by DFT, which in a few left the potential's cell as it was.", "Through its 6 O, Ca shares faces with 2 La, edges with 6 La, and corners with 6 Sn. Through its 9 O, La shares faces with 1 Ca and 1 Sn, edges with 3 Ca, 6 La and 3 Sn, and corners with 6 La. Through its 6 O, Sn shares faces with 2 La, edges with 6 La, and corners with 6 Ca.", "The relaxed crystal is itself among the listed phases, one from the Materials Project.", "The gap in r²SCAN is typically 20 to 30% too narrow, by our tests."], "structure": {"cell": {"a": 5.954, "c": 14.149}, "sites": [["Ca", "3a", 0, 0, 0], ["La", "6c", 0, 0, 0.2634], ["Sn", "3b", 0, 0, 0.5], ["O", "18f", 0.0324, 0.4108, 0.2522]], "relaxed_in": "r²SCAN", "before_relaxation": {"source": "a calculated one from the Materials Project", "space_group": "R-3", "cell": {"a": 6, "c": 14.318}, "sites": [["Ca", "3a", 0, 0, 0], ["La", "6c", 0, 0, 0.2637], ["Sn", "3b", 0, 0, 0.5], ["O", "18f", 0.0308, 0.4068, 0.2521]]}}, "values": {"formation_energy_eV_per_atom": -3.089, "energy_above_hull_meV_per_atom": 32, "cohesive_energy_eV_per_atom": 6.11, "band_gap_eV": 4.81, "gap_is_direct": false, "least_direct_gap_eV": 5.11, "density_g_per_cm3": 6.11, "volume_Å3_per_atom": 14.48, "magnetic_order": "none", "formation_energy_with_spin_orbit_eV_per_atom": -3.087, "band_gap_with_spin_orbit_eV": 4.81, "least_direct_gap_with_spin_orbit_eV": 5.07, "dimensions_of_bonding": 3, "is_polar": false, "nearest_neighbours_Å": {"Sn–O": 2.07, "Ca–O": 2.3, "La–O": 2.36}, "neighbours": {"Ca": "6 O at 2.30 Å [CaO₆ octahedron, angles 83 to 97°]", "La": "9 O (3 at 2.36, 3 at 2.71 and 3 at 3.26 Å) [3 more O at 3.61 Å]", "Sn": "6 O at 2.07 Å [SnO₆ octahedron]", "O": "1 Sn at 2.07 Å, 1 Ca at 2.30 Å and 3 La (1 at 2.36, 1 at 2.71 and 1 at 3.26 Å)"}, "shortest_distances_of_other_pairs_Å": {"La–Sn": 3.35, "Ca–La": 3.58, "La–La": 3.97}, "lowest_mixture_of_other_formulas": [{"formula": "La2Sn2O7", "space_group": "Fd-3m", "share_of_atoms": 0.55, "formation_energy_eV_per_atom": -2.813, "structure_is_from": "the Materials Project"}, {"formula": "La2O3", "space_group": "P-3m1", "share_of_atoms": 0.25, "formation_energy_eV_per_atom": -3.683, "structure_is_from": "the Materials Project"}, {"formula": "CaO", "space_group": "Fm-3m", "share_of_atoms": 0.2, "formation_energy_eV_per_atom": -3.219, "structure_is_from": "the Materials Project"}], "energy_above_that_mixture_meV_per_atom": 23}, "notes_on_the_results": {"notes": ["The formation energy is relative to fcc Ca, double hcp La, grey Sn and O₂ molecules.", "The crystal lies 32 meV per atom above another structure of this formula, one from our own calculations in space group P2_1/c. That structure has a formation energy of −3.121 eV per atom and 14.3 Å³ per atom, and is listed with 20 atoms in its primitive cell. On its own mesh of k-points, that structure's gap is 4.8 eV in r²SCAN.", "No moments survive from a start with parallel spins.", "The band gap is indirect, from the zone-boundary point k = (0.5, 0, 0.5) to Γ. The least direct gap lies at the zone-boundary point k = (0.5, 0, 0.5). Here k is in the reciprocal axes of the conventional cell."]}, "run_times": {"relaxation_and_ground_state": ["The learned potential PET-MAD, first guess at the structure, which DFT may not use (10 atoms): 14 s on 4 vCPUs (AMD EPYC).", "r²SCAN single point, 3 runs (10 atoms): from 8 s (4×4×4 k-mesh, spin-polarised) to 12 s (7×7×7 k-mesh) on 4 vCPUs (Intel Xeon), summing to 28 s.", "r²SCAN relaxation (10 atoms, 4×4×4 k-mesh, 7 steps): 7 s on 4 vCPUs (Intel Xeon 6975P-C).", "r²SCAN single point with band energies, 3 runs (10 atoms, 4×4×4 k-mesh): from 5 s (bands at 30 k-points) to 23 s (bands at 81 k-points) on 4 vCPUs, summing to 39 s.", "r²SCAN+SOC single point with band energies (10 atoms, 50 k-points, bands at 10 k-points): 9 s on 4 vCPUs (AMD EPYC 9R45).", "Together these used 6.5 vCPU-minutes."]}}